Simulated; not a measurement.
{"formula": "KHf2(PO4)3", "space_group": "R-3c", "property": "Bader charges", "method": {"name": "r²SCAN, with Bader's analysis of the density", "program": "our DFT code", "known_error": "In our tests on over 100 crystals, our DFT code's and VASP's mean charges of an element differed by 0.01 e in the median, and by about 0.3 e at most, in perchlorates, where our DFT code's match a calculation with all the electrons."}, "notes": ["A Bader charge is not an oxidation state: in a salt it's usually smaller, and in an alloy it also counts how the atoms share the space.", "Our own script averages the atoms' charges, and gives any maximum of the density on a bond between two like atoms of a non-metal or metalloid to those atoms.", "The values leave out spin–orbit coupling.", "The remaining notes are on the crystal's structure and ground state.", "The gap in r²SCAN is typically 20 to 30% too narrow, by our tests."], "structure": {"cell": {"a": 8.73, "c": 23.877}, "sites": [["K", "6b", 0, 0, 0], ["Hf", "12c", 0, 0, 0.1494], ["P", "18e", 0.287, 0, 0.25], ["O", "36f", 0.0258, 0.1982, 0.9041], ["O", "36f", 0.0431, 0.2103, 0.1987]], "relaxed_in": "r²SCAN", "starting_structure": "a calculated one from the Materials Cloud three-dimensional crystals database, as copied in the data set Massive Atomic Diversity"}, "values": {"mean_charges_e": {"K": 0.9, "Hf": 2.86, "P": 3.92, "O": -1.53}, "mean_basin_volumes_Å3": {"K": 21.2, "Hf": 9.9, "P": 2.7, "O": 17.1}}, "ground_state": {"method": "r²SCAN", "program": "our DFT code", "energy_above_hull_meV_per_atom": 0, "magnetic_order": "none"}, "notes_on_the_results": {"notes": ["The basins leave out 3% of the cell, where the density is under 0.001 electrons per bohr³."]}, "run_times": {"this_property": ["Our DFT code, r²SCAN single point with Bader charges (36 atoms, 108 k-points): 27 s on 16 vCPUs (AMD EPYC)."]}}